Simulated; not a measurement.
{"series": "RhF* + H* → Rh* + HF*, on the clean faces of conductors", "what_changes": "the face", "about": "These values are gathered from the members' own records, and the series may have further members that aren't given here. A pair of members is compared in the methods that have both. The methods disagree on it if two put it in opposite orders, each by more than any stated margin, and it's otherwise too close to tell if one is within that margin. Signs are counted likewise. A percentage is null where the mean size is within the margin. Agreement between methods doesn't show that they're right.", "quantities": [{"quantity": "the reaction's energy, in eV", "methods_and_checks": ["Plane-wave PAW DFT. rev-vdW-DF2 made the structures and vibrations, from starts that learned potentials proposed, and r²SCAN+rVV10, optB88-vdW and RPBE are single points on those structures. optB88-vdW is close kin to rev-vdW-DF2, so their agreement shows little, and RPBE has no dispersion, so it binds large fragments too weakly. A star marks what is adsorbed. Each fragment is alone in its cell on a clean face, where a film that grows is crowded and rough. Energies are electronic, with no zero-point energy unless they say so. Against 9 binding energies of H, O and small molecules on Ru, Rh and Ir, derived from measurements, the mean absolute error was 0.33 eV (29% of the mean size) in rev-vdW-DF2, 0.49 (43%) in r²SCAN+rVV10, 0.33 (29%) in optB88-vdW and 0.29 (25%) in RPBE. In rev-vdW-DF2, all of them were too strong. RPBE's error is mostly that of NH₃ and two alkanes, which it binds too weakly or not at all. In rev-vdW-DF2, 7 differences between them of over 0.2 eV (0.61 on average) were 25% off, and 100% had the right sign. So rev-vdW-DF2 missed our pass mark (0.2 eV and 25%, with differences under 50% off and 85% right in sign). Trends between faces are barely tested. No measured case had a halogen, a precursor or a large ligand, or was on Mo or a compound. In all 26 whole reactions that were checked against tabulated enthalpies (of metal halides, carbonyls and RuO₄), all four methods put the way from the gaseous precursor to the film too far uphill, by a mean 1.6 to 1.9 eV a molecule (47% to 57% of the mean size). Their spread doesn't show this error, and how it's shared among the steps is unknown."], "members": [{"member": "MnP-type RhSi(011)", "note": "RhF* is 0.32 eV higher in rev-vdW-DF2 in the lowest pose found with no bond past the usual limit.", "rev-vdW-DF2": 0.74, "r²SCAN+rVV10": 0.98, "optB88-vdW": 0.85, "RPBE": 0.84}, {"member": "Rh(111)", "rev-vdW-DF2": 0.85, "r²SCAN+rVV10": 0.99, "optB88-vdW": 0.8, "RPBE": 0.68}, {"member": "RhAl(110)", "rev-vdW-DF2": 0.54, "r²SCAN+rVV10": 0.66, "optB88-vdW": 0.51, "RPBE": 0.36}], "agreement": {"margin": 0.05, "all methods but RPBE": {"on_each_member's_sign": {"agree": 3, "disagree": 0}, "on_each_pair's_order": {"agree": 2, "disagree": 0, "too_close_to_tell": 1}}, "all methods": {"on_each_member's_sign": {"agree": 3, "disagree": 0}, "on_each_pair's_order": {"agree": 2, "disagree": 1}}, "r²SCAN+rVV10 against rev-vdW-DF2": {"on_each_member's_sign": {"agree": 3, "disagree": 0}, "on_each_pair's_order": {"agree": 2, "disagree": 0, "too_close_to_tell": 1}, "mean_difference": 0.167, "mean_absolute_difference_as_percent_of_the_mean_size": 23.5, "mean_absolute_difference_in_changes_between_members_as_percent_of_their_mean_size": 38.7}, "optB88-vdW against rev-vdW-DF2": {"on_each_member's_sign": {"agree": 3, "disagree": 0}, "on_each_pair's_order": {"agree": 2, "disagree": 0, "too_close_to_tell": 1}, "mean_difference": 0.01, "mean_absolute_difference_as_percent_of_the_mean_size": 8.9, "mean_absolute_difference_in_changes_between_members_as_percent_of_their_mean_size": 51.6}, "RPBE against rev-vdW-DF2": {"on_each_member's_sign": {"agree": 3, "disagree": 0}, "on_each_pair's_order": {"agree": 2, "disagree": 1}, "mean_difference": -0.0833, "mean_absolute_difference_as_percent_of_the_mean_size": 21.1, "mean_absolute_difference_in_changes_between_members_as_percent_of_their_mean_size": 90.3}}}, {"quantity": "the barrier, as the rise from the reactants to the highest of them, the top and the products, in eV", "methods_and_checks": ["Plane-wave PAW DFT. rev-vdW-DF2 made the structures and vibrations, from starts that learned potentials proposed, and r²SCAN+rVV10, optB88-vdW and RPBE are single points on those structures. optB88-vdW is close kin to rev-vdW-DF2, so their agreement shows little, and RPBE has no dispersion, so it binds large fragments too weakly. A star marks what is adsorbed. Each fragment is alone in its cell on a clean face, where a film that grows is crowded and rough. Energies are electronic, with no zero-point energy unless they say so. Against 15 barriers of small molecules on Ru, Rh, Ir and NiAl, derived from measurements (three are those of functionals that match molecular beams, one of them RPBE), the mean absolute error was 0.41 eV (46% of the mean size) in rev-vdW-DF2, 0.50 (55%) in r²SCAN+rVV10, 0.35 (39%) in optB88-vdW and 0.16 (18%) in RPBE. On average rev-vdW-DF2 put the 7 from the gas 0.56 eV (77%) too low, the 5 splittings on the surface 0.29 eV (31%) too low and the 3 recombinations 0.28 eV (22%) too high. In rev-vdW-DF2, 29 differences between them of over 0.2 eV (0.87 on average) were 58% off, and 86% had the right sign. So rev-vdW-DF2 missed our pass mark (0.2 eV and 25%, with differences under 50% off and 85% right in sign). RPBE met it. Trends between faces are barely tested. No measured case had a halogen, a precursor or a large ligand, or was on Mo or a silicide. In all 26 whole reactions that were checked against tabulated enthalpies (of metal halides, carbonyls and RuO₄), all four methods put the way from the gaseous precursor to the film too far uphill, by a mean 1.6 to 1.9 eV a molecule (47% to 57% of the mean size). Their spread doesn't show this error, and how it's shared among the steps is unknown."], "members": [{"member": "MnP-type RhSi(011)", "note": "RhF* is 0.32 eV higher in rev-vdW-DF2 in the lowest pose found with no bond past the usual limit. ", "rev-vdW-DF2": 0.97, "r²SCAN+rVV10": 1.14, "optB88-vdW": 1.11, "RPBE": 1.31}, {"member": "Rh(111)", "rev-vdW-DF2": 1.01, "r²SCAN+rVV10": 1.11, "optB88-vdW": 0.97, "RPBE": 1.09}, {"member": "RhAl(110)", "rev-vdW-DF2": 0.63, "r²SCAN+rVV10": 0.67, "optB88-vdW": 0.63, "RPBE": 0.66}], "agreement": {"margin": 0.05, "all methods but RPBE": {"on_each_member's_sign": {"agree": 3, "disagree": 0}, "on_each_pair's_order": {"agree": 2, "disagree": 0, "too_close_to_tell": 1}}, "all methods": {"on_each_member's_sign": {"agree": 3, "disagree": 0}, "on_each_pair's_order": {"agree": 2, "disagree": 0, "too_close_to_tell": 1}}, "r²SCAN+rVV10 against rev-vdW-DF2": {"on_each_member's_sign": {"agree": 3, "disagree": 0}, "on_each_pair's_order": {"agree": 2, "disagree": 0, "too_close_to_tell": 1}, "mean_difference": 0.103, "mean_absolute_difference_as_percent_of_the_mean_size": 11.9, "mean_absolute_difference_in_changes_between_members_as_percent_of_their_mean_size": 34.2}, "optB88-vdW against rev-vdW-DF2": {"on_each_member's_sign": {"agree": 3, "disagree": 0}, "on_each_pair's_order": {"agree": 2, "disagree": 0, "too_close_to_tell": 1}, "mean_difference": 0.0333, "mean_absolute_difference_as_percent_of_the_mean_size": 6.9, "mean_absolute_difference_in_changes_between_members_as_percent_of_their_mean_size": 47.4}, "RPBE against rev-vdW-DF2": {"on_each_member's_sign": {"agree": 3, "disagree": 0}, "on_each_pair's_order": {"agree": 2, "disagree": 0, "too_close_to_tell": 1}, "mean_difference": 0.15, "mean_absolute_difference_as_percent_of_the_mean_size": 17.2, "mean_absolute_difference_in_changes_between_members_as_percent_of_their_mean_size": 81.6}}}]}